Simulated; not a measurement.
{"formula": "CaMn6GaGe5", "space_group": "P-6m2", "property": "magnetic moments under pressure", "method": {"name": "r²SCAN, from cells of slightly less and more volume with the shape and atoms relaxed, at 0 K", "program": "dft", "known_error": "In our tests of r²SCAN on three strongly magnetic metals, the net moment's fall with pressure was within 12% of the measured one in two of them, but three times too small in YFe₂, and in 29 crystals whose d ln m/d ln V was 1 or more, another meta-GGA found no magnetic order in half, and typically differed by a factor of two in the rest."}, "notes": ["r²SCAN can give V, Cr or Mn moments that are too large, or that the real metal lacks, and may then make it far too soft. In one test, on ten metals in which a third or more of the atoms were of those elements and had at least 1 μB, three bulk moduli were 24 to 43% below the measured ones, and the rest within 18%.", "The remaining notes are on the crystal's structure and ground state.", "r²SCAN can give a metal moments that are too large, or that the real one lacks, and can choose the wrong order.", "r²SCAN's large moments on Mn made several metals' volumes over 5% too large in our tests."], "caution": "The crystal's structure or ground state is in some doubt; see the notes after the results.", "values": {"log_moment_slope_with_log_volume": 1.34, "hydrostatic_bulk_modulus_GPa": 61.2}, "structure": {"cell": {"a": 5.363, "c": 8.212}, "sites": [["Ca", "1a", 0, 0, 0], ["Mn", "6n", 0.5014, 0.4986, 0.2501], ["Ga", "1d", "1/3", "2/3", 0.5], ["Ge", "1c", "1/3", "2/3", 0], ["Ge", "1e", "2/3", "1/3", 0], ["Ge", "1f", "2/3", "1/3", 0.5], ["Ge", "2g", 0, 0, 0.3476]], "relaxed_in": "r²SCAN", "starting_structure": "a calculated one, made by putting other elements into a structure from the Materials Project or the Crystallography Open Database and relaxing it with the learned potential PET-OMat"}, "ground_state": {"method": "r²SCAN", "program": "dft", "energy_above_hull_meV_per_atom": 69, "magnetic_order": "antiferromagnetic"}, "notes_on_the_results": {"notes": ["With 2% less and more volume (steps of 0.02 in ln V), and the shape and atoms relaxed, in the same magnetic order, the pressure changes by +1.27 and −1.17 GPa, which is a bulk modulus of 61.2 GPa. Each 1% of volume changes a by 0.44% and c by 0.12%.", "The integral of the spin density's size, which is 1.69 μB per atom, changes by −2.76% when squeezed and by +2.60% when stretched, so d ln m/d ln V is 1.34.", "The remaining notes are on the crystal's structure and ground state.", "A non-collinear magnetic order, of which none was calculated, is likely to be lower.", "In its magnetic order, a distortion shifts atoms by up to 0.10 Å, which is averaged out in the structure that is given."]}, "run_times": {"this_property": ["r²SCAN relaxation in a fixed cell, 8 runs (26 atoms, 224 k-points, spin-polarised): from 36 s (1 step) to 4.7 min (4 steps) on 16 vCPUs, summing to 25 min."]}}